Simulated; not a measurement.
{"material": "amorphous Ge₃₈Te₃₄Se₂₈", "family": "selector and phase-change alloys", "design": {"base": "Ge", "second": "Se", "second_percent": 28, "third": "Te", "third_percent": 34, "fourth": null, "fourth_percent": 0}, "nominal_atomic_percent": {"Ge": 38.0, "Se": 28.0, "Te": 34.0}, "method": "One cell of this glass, which learned potentials quenched from the melt and DFT then relaxed. One cell's values scatter about the glass's. The melts were cooled under a load, which was chosen to bring six trial glasses near their measured densities. So fast a quench leaves more disorder than a real glass has, and the composition may really crystallise or unmix. VASP then calculated the cells in r²SCAN+rVV10 at one k-point, without spin. A cell counts as relaxed if no force is over 0.15 eV/Å. A learned potential proposes how the ions follow a strain or a field, and directions in which it slides are pinned. That can leave one cell's modulus a fifth too high. The moduli are Voigt's averages, an upper bound. Neighbours are counted within 0.4 Å of the sum of their covalent radii but not across four-membered rings, and their means are over the atoms. The mean bond length averages each kind of bond's median. The formation energy is from the elements' crystals and molecules, whose runs had their own cutoff and k-meshes, with no correction. The electrons' responses are plain r²SCAN's. The spectrum is of independent electrons on a finer mesh, with the empty bands raised by HSE06's shift. Tauc's line is fitted where α is 100,000 to 400,000 per cm. The index is at 1550 nm, from that spectrum alone. The index leaves out the defects' absorption, below the Tauc gap or under 0.25 eV in r²SCAN. A nearly gapless cell's index can be a fifth from the others'.", "check_against_measurements": {"summary": "Against measurements on chalcogenide films and glasses, this method's mean error, and its root-mean-square error in a change, were: density 3% low and 4% (32 cases, and 1 with no value); Young's modulus 14% low and 20% (32 cases); index 7% high and 11% (18 cases); dielectric constant κ 4% high and 24% (8 cases, and 2 with no value); Tauc gap 22% low and 29% (27 cases). Over amorphous materials of all sorts, they were 1% high and 2% for 50 bond lengths, and 1% high and 13% for 53 coordination numbers. Between like materials the Tauc gap did no better than predicting no change. There were too few cases to judge dielectric constant κ. No formation energy or thermal conductivity was compared.", "properties": {"density": {"bar": "met", "least_change_taken_as_resolved": "10%"}, "Young's modulus": {"bar": "missed, with an error in a change of 20%, against a bar of 13% and 44% for predicting no change", "least_change_taken_as_resolved": "22%"}, "refractive index": {"bar": "missed, with an error in a change of 11%, against a bar of 3.5% and 22% for predicting no change", "least_change_taken_as_resolved": "13%"}, "mean bond length": {"bar": "missed, with an error in a change of 2.7% among films, against a bar of 2% and 22% for predicting no change", "least_change_taken_as_resolved": "4%"}, "mean coordination number": {"bar": "missed, with an error in a change of 13% (15% among films), against a bar of 10% and 69% for predicting no change", "least_change_taken_as_resolved": "17%"}}, "failed": {"Tauc gap, between like materials": "an error in a change of 29%, against a bar of 9% and 24% for predicting no change"}}, "atoms_in_the_cell": {"Ge": 38, "Se": 28, "Te": 34}, "density_g_per_cm3": 4.962, "youngs_modulus_gpa": 23.262, "mean_coordination": 2.74, "mean_bond_length_angstrom": 2.533, "formation_energy_ev_per_atom": -0.053, "static_dielectric_constant": 18.28, "refractive_index": 3.673, "tauc_gap_ev": 0.606, "bulk_modulus_gpa": 17.687, "shear_modulus_gpa": 9.081, "electronic_dielectric_constant": 11.045, "hse06_gap_between_levels_at_gamma_ev": 0.701, "failures": [], "structure_from_the_learned_potential": {"cubic_cell_side_angstrom": 14.584, "positions_angstrom": {"Ge": [[5.077, 5.176, 6.036], [0.712, 14.113, 14.168], [11.249, 14.132, 9.611], [7.172, 1.562, 2.877], [5.85, 0.965, 11.686], [8.23, 4.088, 12.258], [9.28, 11.19, 8.043], [1.933, 11.576, 8.51], [5.028, 12.897, 3.256], [13.456, 4.673, 9.555], [2.013, 2.469, 7.853], [1.093, 6.248, 1.733], [11.959, 2.813, 6.195], [7.734, 8.25, 6.839], [3.705, 2.899, 3.86], [3.325, 13.784, 11.229], [8.794, 8.895, 1.249], [1.934, 9.629, 2.329], [11.25, 12.743, 12.981], [13.69, 0.984, 2.331], [0.822, 8.282, 9.782], [9.898, 7.563, 12.7], [5.585, 3.549, 0.192], [1.166, 5.762, 12.319], [12.114, 0.502, 12.921], [8.231, 12.533, 0.821], [14.316, 3.494, 0.016], [4.823, 1.454, 5.692], [5.336, 9.714, 1.909], [11.301, 7.384, 6.992], [12.968, 0.534, 6.325], [2.11, 13.454, 4.86], [7.623, 7.976, 9.386], [12.774, 11.218, 5.432], [4.187, 8.421, 8.242], [8.776, 1.593, 14.244], [8.639, 3.802, 5.671], [5.194, 3.811, 9.369]], "Se": [[4.94, 1.168, 2.347], [9.28, 7.152, 5.475], [10.815, 1.362, 11.103], [6.891, 7.95, 2.288], [8.875, 12.961, 13.132], [1.942, 7.964, 11.84], [6.276, 1.107, 14.007], [5.668, 4.467, 3.873], [2.598, 13.147, 2.6], [11.635, 12.089, 10.738], [13.346, 7.202, 9.4], [4.306, 13.622, 5.841], [13.377, 14.312, 8.509], [8.248, 9.078, 13.499], [1.969, 7.819, 7.751], [6.752, 4.733, 7.632], [3.529, 1.554, 11.65], [10.04, 5.764, 14.287], [6.116, 4.99, 12.845], [3.566, 9.133, 0.501], [8.865, 0.063, 1.864], [0.396, 10.622, 10.006], [4.434, 1.676, 8.102], [7.754, 10.6, 6.332], [4.692, 10.5, 4.011], [1.999, 13.831, 9.219], [1.235, 1.439, 0.98], [9.417, 11.019, 2.189]], "Te": [[10.812, 2.949, 3.94], [14.462, 0.615, 11.975], [13.696, 13.039, 1.323], [11.677, 10.116, 7.647], [5.796, 13.128, 10.796], [0.012, 8.36, 0.735], [7.41, 2.411, 10.19], [13.945, 4.473, 2.492], [4.451, 10.977, 8.345], [10.792, 7.294, 1.659], [10.075, 3.13, 7.909], [0.965, 11.318, 5.996], [12.278, 10.666, 14.168], [2.552, 4.581, 6.249], [2.385, 7.271, 3.683], [12.976, 9.532, 3.402], [13.265, 5.512, 12.95], [12.174, 8.749, 12.135], [8.129, 3.609, 1.51], [11.901, 2.073, 0.388], [13.897, 4.448, 6.744], [8.462, 10.24, 10.334], [5.809, 11.802, 0.375], [9.199, 13.803, 8.07], [1.48, 4.277, 10.186], [5.282, 7.829, 5.855], [2.549, 5.044, 14.422], [11.769, 13.507, 4.659], [0.837, 1.113, 5.361], [5.271, 7.356, 10.332], [13.297, 7.357, 5.177], [2.507, 12.451, 13.315], [7.485, 1.177, 5.437], [9.276, 6.168, 10.502]]}}, "structure_relaxed_by_dft": {"cubic_cell_side_angstrom": 14.605, "positions_angstrom": {"Ge": [[5.028, 5.157, 6.001], [0.788, 14.133, 14.345], [11.277, 14.205, 9.583], [7.181, 1.547, 2.863], [5.91, 0.939, 11.701], [8.238, 4.138, 12.266], [9.345, 11.208, 8.004], [1.862, 11.608, 8.501], [5.173, 12.94, 3.402], [13.328, 4.768, 10.0], [1.849, 2.654, 7.793], [1.101, 6.285, 1.604], [12.007, 2.821, 6.171], [7.735, 8.271, 6.766], [3.682, 2.872, 3.809], [3.317, 13.776, 11.21], [8.707, 8.862, 1.273], [1.701, 9.672, 2.391], [11.286, 12.858, 13.004], [13.799, 1.077, 2.376], [0.854, 8.303, 9.843], [9.886, 7.648, 12.722], [5.636, 3.527, 0.205], [1.302, 5.715, 12.303], [12.152, 0.574, 12.913], [8.267, 12.525, 0.831], [14.528, 3.35, 14.417], [4.767, 1.509, 5.745], [5.289, 9.788, 2.074], [11.206, 7.305, 7.067], [12.979, 0.539, 6.266], [2.14, 13.42, 4.854], [7.695, 7.958, 9.302], [12.745, 11.23, 5.487], [4.161, 8.413, 8.241], [8.889, 1.533, 14.328], [8.672, 3.761, 5.606], [5.148, 3.858, 9.375]], "Se": [[4.949, 1.135, 2.345], [9.321, 7.222, 5.403], [10.941, 1.464, 11.034], [6.791, 7.947, 2.345], [8.892, 12.955, 13.156], [2.142, 7.888, 11.779], [6.331, 1.098, 14.022], [5.631, 4.46, 3.829], [2.756, 13.039, 2.646], [11.662, 12.196, 10.75], [13.413, 7.251, 9.425], [4.306, 13.662, 5.904], [13.385, 14.28, 8.431], [8.122, 9.037, 13.564], [1.951, 7.758, 7.806], [6.73, 4.681, 7.584], [3.589, 1.528, 11.65], [10.112, 5.797, 14.245], [6.111, 5.016, 12.904], [3.486, 9.385, 0.635], [8.928, 0.028, 1.897], [0.436, 10.644, 10.095], [4.316, 1.774, 8.125], [7.798, 10.636, 6.288], [4.818, 10.567, 4.231], [2.027, 13.872, 9.165], [1.389, 1.382, 1.162], [9.411, 10.979, 2.215]], "Te": [[10.849, 2.993, 3.917], [14.563, 0.608, 12.119], [13.783, 13.06, 1.482], [11.753, 10.093, 7.71], [5.809, 13.111, 10.817], [0.072, 8.39, 0.556], [7.395, 2.45, 10.182], [13.904, 4.53, 2.23], [4.381, 10.985, 8.347], [10.729, 7.265, 1.663], [10.064, 3.055, 7.849], [0.924, 11.236, 5.964], [12.344, 10.805, 14.186], [2.447, 4.649, 6.112], [2.395, 7.275, 3.585], [12.808, 9.481, 3.582], [13.404, 5.53, 12.866], [12.022, 9.005, 12.111], [8.188, 3.572, 1.514], [11.969, 2.204, 0.301], [13.868, 4.46, 6.901], [8.471, 10.24, 10.256], [5.808, 11.839, 0.501], [9.206, 13.817, 8.067], [1.339, 4.004, 10.296], [5.247, 7.813, 5.847], [2.678, 5.033, 14.417], [11.71, 13.49, 4.661], [0.82, 1.061, 5.24], [5.352, 7.337, 10.277], [13.203, 7.2, 5.238], [2.546, 12.468, 13.342], [7.453, 1.187, 5.438], [9.314, 6.155, 10.545]]}}, "run_times": ["melt and quench on a learned NEP in LAMMPS, and an anneal on PET-MAD-S 1.6, 6 runs (100 atoms): 740 to 1,062 s each on 4 vCPUs (AMD EPYC, Intel Xeon).", "r²SCAN+rVV10 relaxation in VASP, 6 runs (100 atoms): 411 to 1,327 s each on 16 vCPUs (AMD EPYC, Intel Xeon).", "r²SCAN response to a field in VASP, 3 runs (100 atoms): 1,744 to 2,375 s each on 16 vCPUs (AMD EPYC).", "r²SCAN+rVV10 force constants in VASP, 3 runs (100 atoms): 442 to 1,626 s each on 16 vCPUs (AMD EPYC, Intel Xeon).", "r²SCAN+rVV10 elastic constants in VASP, 6 runs (100 atoms): 751 to 1,613 s each on 16 vCPUs (AMD EPYC).", "HSE06 levels in VASP, 4 runs (100 atoms): 226 to 365 s each on 16 vCPUs (AMD EPYC).", "r²SCAN optical spectrum in VASP, 4 runs (100 atoms): 429 to 1,012 s each on 16 vCPUs (AMD EPYC, Intel Xeon).", "r²SCAN response to a field in VASP, with no result: 96 s on 16 vCPUs (AMD EPYC)."]}